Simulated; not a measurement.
{"formula": "Sr6InAl2", "space_group": "Immm", "property": "relaxed structure and formation energy", "method": {"name": "r²SCAN", "program": "dft", "known_error": "On alloys and other crystals with few anions or none in our tests, it missed measured formation enthalpies by 0.05 eV per atom and volumes by 1.5% on average. Its competing phases and elements may have used any of our builds. Put on one zero, their energies agreed within 0.13 meV per atom in nine of ten, but about one magnetic run in fifty ended in another state."}, "notes": ["DFT took every step of the relaxation. No distortion of lower symmetry was looked for, except any that an order of spins or orbitals brings, so the crystal may be unstable against one.", "The hull is built from a list of measured and predicted phases of these elements, in the same method. Most of those were relaxed by a learned potential and then loosely by DFT, which in a few left the potential's cell as it was.", "The states at the Fermi level are averaged over about 0.1 eV.", "A label such as Sr1 counts that element's sites, in the structure's order.", "The formation energy is relative to fcc Sr (ferromagnetic in r²SCAN, unlike the real metal; the moments lower that metal by about 8 meV per Sr atom), tetragonal In and fcc Al.", "Our list of phases has no other structure of this formula, so none was compared."], "caution": "Some of these results are doubtful; see the notes after them.", "values": {"formation_energy_eV_per_atom": -0.21, "energy_above_hull_meV_per_atom": 59, "cohesive_energy_eV_per_atom": 2.47, "band_gap_eV": 0.0, "states_at_fermi_level_per_eV_per_atom": 0.63, "unenhanced_sommerfeld_coefficient_mJ_per_K2_per_mol_of_atoms": 1.49, "density_g_per_cm3": 3.24, "volume_Å3_per_atom": 39.53, "magnetic_order": "ferromagnetic", "kind_of_order_is_decided_in_this_method": true, "net_moment_μB_per_formula_unit": 0.58, "dimensions_of_bonding": 3, "is_polar": false, "nearest_neighbours_Å": {"Al–Al": 2.58, "Sr–Al": 3.37, "Sr–In": 3.61}, "neighbours": {"Sr1": "3 Al (2 at 3.37 and 1 at 3.43 Å), 1 In at 3.87 Å and 9 Sr at 4.01 to 4.36 Å", "Sr2": "2 Al at 3.49 and 3.71 Å, 2 In at 3.63 and 3.71 Å and 9 Sr at 4.01 to 4.27 Å", "Sr3": "3 Al (2 at 3.44 and 1 at 3.64 Å), 2 In at 3.61 and 4.24 Å and 9 Sr at 3.96 to 4.36 Å", "In1": "8 Sr (4 at 3.61 and 4 at 3.63 Å)", "In2": "12 Sr (4 at 3.71, 4 at 3.87 and 4 at 4.24 Å) [icosahedron]", "Al1 and Al2": "1 Al at 2.58 to 2.77 Å and 8 Sr at 3.37 to 3.71 Å"}, "lowest_mixture_of_other_formulas": [{"formula": "Sr8Al7", "space_group": "P2_13", "share_of_atoms": 0.476, "formation_energy_eV_per_atom": -0.244, "structure_is_from": "the Materials Project"}, {"formula": "Sr28In11", "space_group": "Imm2", "share_of_atoms": 0.394, "formation_energy_eV_per_atom": -0.388, "structure_is_from": "the Materials Project"}, {"formula": "Sr", "share_of_atoms": 0.13}], "energy_above_that_mixture_meV_per_atom": 59}, "structure": {"cell": {"a": 10.822, "b": 11.03, "c": 11.922}, "sites": [["Sr", "8l", 0, 0.2957, 0.325], ["Sr", "8m", 0.1972, 0, 0.2459], ["Sr", "8n", 0.1831, 0.2736, 0], ["In", "2a", 0, 0, 0], ["In", "2c", 0.5, 0.5, 0], ["Al", "4e", 0.3719, 0, 0], ["Al", "4j", 0.5, 0, 0.3917]], "relaxed_in": "r²SCAN", "before_relaxation": {"source": "a calculated one from the Alexandria database", "space_group": "Immm", "cell": {"a": 10.896, "b": 11.046, "c": 11.785}, "sites": [["Sr", "8l", 0, 0.2942, 0.3277], ["Sr", "8m", 0.1995, 0, 0.2471], ["Sr", "8n", 0.1812, 0.2696, 0], ["In", "2a", 0, 0, 0], ["In", "2c", 0.5, 0.5, 0], ["Al", "4e", 0.3642, 0, 0], ["Al", "4j", 0.5, 0, 0.3895]]}}, "notes_on_the_results": {"notes": ["Started from a learned potential's guess instead, DFT relaxes the crystal into another form, which isn't clearly lower.", "DFT often gives a metal weak moments that the real one lacks, so this one's may not be real."]}, "run_times": {"relaxation_and_ground_state": ["The learned potential PET-MAD, first guess at the structure, which DFT may not use (18 atoms): 11 s on 4 vCPUs (AMD EPYC).", "r²SCAN single point, 2 runs (18 atoms, 16 k-points, spin-polarised): 47 to 49 s each on 4 vCPUs (AMD EPYC).", "r²SCAN single point, 18 runs: from 9 s (18 atoms, 72 k-points, light settings) to 96 s (72 atoms, 16 k-points, spin-polarised, light settings) on 16 vCPUs (AMD EPYC), summing to 12 min.", "r²SCAN relaxation, 12 runs: from 12 s (18 atoms, 5×5×5 k-mesh, 3 steps) to 5.2 min (36 atoms, 36 k-points, spin-polarised, 9 steps) on 16 vCPUs (AMD EPYC), summing to 22 min.", "r²SCAN single point with band energies (18 atoms, 5×5×5 k-mesh, bands at 70 k-points, spin-polarised): 63 s on 16 vCPUs (AMD EPYC).", "Together these used 9.4 vCPU-hours."]}}